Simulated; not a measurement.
{"formula": "CePO4", "space_group": "P2_1/c", "property": "the elastic constants, and the bulk, shear and Young's moduli", "method": {"name": "small strains, starting from the crystal as relaxed in BLYP", "program": "our DFT code", "run_in": "BLYP", "as_run": ["Our DFT code strained the relaxed crystal, in BLYP."], "by_quantity": ["bulk modulus: BLYP, Hill's mean"], "in_general": "The cell is strained slightly along each independent direction, its atoms are relaxed, and the elastic constants are read from the stresses, in the ground state's own method and magnetic order. The moduli are Hill's means for a dense polycrystal at 0 K. They say how a perfect crystal gives at first, and nothing of when it yields or breaks. Our DFT code, VASP or ABINIT gives the forces and stresses, and our own scripts fit the constants to them. Outside our DFT code they also relax the atoms, and they correct VASP's stress for its cutoff.", "caveats": ["A shear can turn the partly filled f orbitals, and so soften the crystal far more here than it really does, or even make it seem unstable."]}, "notes": ["Our DFT code strained the relaxed crystal, in BLYP.", "A shear can turn the partly filled f orbitals, and so soften the crystal far more here than it really does, or even make it seem unstable."], "values": {"bulk_modulus_in_GPa": 97, "shear_modulus_in_GPa": 45, "Young's_modulus_in_GPa": 117}, "structure": {"cell": {"a": 6.593, "b": 7.174, "c": 8.348, "beta": 125.7}, "sites": [["Ce", "4e", 0.1916, 0.1574, 0.2885], ["P", "4e", 0.3049, 0.66, 0.1959], ["O", "4e", 0.1172, 0.6725, 0.618], ["O", "4e", 0.1872, 0.5054, 0.2486], ["O", "4e", 0.3364, 0.5997, 0.0321], ["O", "4e", 0.4245, 0.2103, 0.1287]], "relaxed_in": "BLYP", "starting_structure": "a measured one from the Crystallography Open Database"}, "notes_on_the_results": {"notes": ["Elastic constants in GPa (atoms relaxed under strains of about 1%, x along a and y in the plane of a and b): C₁₁ = 209, C₁₂ = 66.7, C₁₃ = 67.1, C₂₂ = 162, C₂₃ = 65.2, C₃₃ = 132, C₄₄ = 45.0, C₅₅ = 43.1, C₆₆ = 41.6, C₁₅ = −0.9, C₂₅ = −13.1, C₃₅ = −12.0, C₄₆ = −7.9.", "A polycrystal, by Hill's mean: bulk modulus 97.2 GPa, shear modulus 44.9 GPa, Young's modulus 117 GPa, Poisson's ratio 0.30."]}, "run_times": {"this_calculation": ["Our DFT code, BLYP relaxation in a fixed cell for the elastic constants, 9 runs (24 atoms, 8×8×8 k-mesh, spin-polarised): from 7.3 min (1 step) to 46 min (7 steps) on 16 vCPUs, summing to 3.7 h."]}}